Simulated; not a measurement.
{"material": "amorphous Tm₀.₆Al₀.₄O₁.₅ on GaN", "family": "amorphous insulators on GaN and silicon carbide", "design": {"channel": "GaN", "host": "Tm", "guest": "Al", "share": 0.4, "nitrogen": 0}, "what": "one cell of amorphous Tm₀.₆Al₀.₄O₁.₅", "formula": "Al17Tm25O63", "method": "Quenched from the melt with the learned potential PET-MAD, which also gave the vibrations, and relaxed with its cell in r²SCAN (our DFT code). The gap with vibrations is from one snapshot, so its difference from the gap at rest is noisy. A gap is at Γ. It passes over one filled level for every 20 anions, and up to as many empty ones that are spread over fewer than ten atoms. The optical permittivity is from r²SCAN in VASP.", "check_against_measurements": {"summary": "Barriers for holes were compared with 18 photoemission values from three groups, mostly of simple oxides on GaN. A change of insulator within one group's values was 0.63 eV off, against 1.03 eV for predicting no change, but among the metal oxides alone it was hardly better than predicting no change. Barriers for electrons failed the same check (1.6 eV off, no better than no change), and oxynitrides, the interface's own dipole and the other properties are unchecked.", "properties": {"barrier for holes": {"bar": "missed, with an error in a change of 0.63 eV, where 0.5 was allowed and predicting no change gives 1.03", "least_change_taken_as_resolved": "0.65 eV"}}, "failed": {"barrier for electrons": "an error in a change of 1.63 eV, against a bar of 0.50 and 1.60 for predicting no change"}}, "known_limit": "Against 12 measured cases on GaN and SiC, ten of this method's conduction edges were within about 0.8 eV, as often high as low. MgO's was about 3 eV too low, and that of an oxide of Al and Ti 1.5 eV too high. So a change in the barrier for electrons between insulators was no better than predicting none. Where our DFT code holds a lanthanide's 4f shell in the core, it uses pslibrary's PAW files with an added f projector. That projector was set by agreement with VASP, so a repeat in VASP isn't wholly independent.", "caveats": ["The learned potential treated Tm as Lu. DFT has Tm with its 4f shell in the core, so the edges leave out any 4f levels.", "By our own rule, a cell is partly crystallised if its cations' strongest Bragg peak is over half a perfect crystal's. Glassy ones have 0.15 to 0.4 of it, and some lie between.", "The hybrid's gaps of these glasses can miss those of real films by about 2 eV either way. Silica's is 9.9 eV against a measured 8.9 (Afanas'ev and Stesmans, 2000), and MgO's barriers on GaN are 2.3 eV for holes and 0.1 for electrons, against a measured 1.2 and 2.8 (Supardan and colleagues, 2019)."], "quench_ps": 13.8, "partly_crystallised": false, "density_g_cm3": 7.108, "optical_permittivity_zz": 3.381, "gap_ev": {"r2scan": 4.4, "hse06": 5.413, "dielectric_dependent_pbe0": 6.58, "dielectric_dependent_pbe0_with_vibrations": 6.283}, "cations": {"Al": {"anions_around": 4.294, "median_bond_angstrom": 1.787}, "Tm": {"anions_around": 6.8, "median_bond_angstrom": 2.28}}, "largest_force_left_ev_angstrom": 0.009, "structure_from_learned_potential": {"lattice_angstrom": [[11.026, 0.0, 0.0], [0.0, 11.026, 0.0], [0.0, 0.0, 11.026]], "sites_fractional": [["Al", 0.1016, 0.408, 0.9474], ["O", 0.8802, 0.9108, 0.7395], ["O", 0.2234, 0.0742, 0.0841], ["Al", 0.4796, 0.0714, 0.6035], ["Tm", 0.5838, 0.9499, 0.0861], ["O", 0.9835, 0.4683, 0.6263], ["O", 0.4941, 0.4375, 0.0797], ["Tm", 0.9194, 0.1999, 0.3756], ["O", 0.4367, 0.2737, 0.8495], ["O", 0.7693, 0.8811, 0.0277], ["O", 0.6895, 0.1148, 0.0511], ["O", 0.8047, 0.768, 0.2906], ["O", 0.7373, 0.8701, 0.5143], ["O", 0.5675, 0.8978, 0.8902], ["Tm", 0.8656, 0.0587, 0.0817], ["Al", 0.1257, 0.3958, 0.6008], ["Tm", 0.7311, 0.8042, 0.8446], ["O", 0.7228, 0.3684, 0.562], ["Al", 0.1581, 0.6479, 0.5562], ["Tm", 0.3654, 0.852, 0.3649], ["O", 0.8409, 0.6937, 0.6763], ["Al", 0.7113, 0.374, 0.4025], ["Tm", 0.8859, 0.4313, 0.1538], ["Tm", 0.9976, 0.1819, 0.7467], ["O", 0.4087, 0.9995, 0.2504], ["O", 0.5982, 0.6402, 0.9043], ["O", 0.076, 0.3466, 0.4558], ["Tm", 0.1746, 0.6156, 0.2259], ["O", 0.0559, 0.8131, 0.9251], ["O", 0.9713, 0.0709, 0.9172], ["O", 0.7677, 0.4912, 0.7925], ["O", 0.716, 0.2213, 0.3676], ["Al", 0.4267, 0.9026, 0.8286], ["Al", 0.72, 0.5524, 0.9632], ["O", 0.3444, 0.386, 0.4337], ["Tm", 0.4332, 0.6156, 0.0576], ["O", 0.9258, 0.2343, 0.161], ["O", 0.4772, 0.9251, 0.5292], ["O", 0.1961, 0.2833, 0.9532], ["Tm", 0.3007, 0.1311, 0.8907], ["Al", 0.9566, 0.4721, 0.4644], ["O", 0.2259, 0.9686, 0.4613], ["Al", 0.5885, 0.8145, 0.546], ["Tm", 0.9572, 0.5848, 0.7827], ["Tm", 0.7073, 0.5562, 0.6207], ["Tm", 0.5647, 0.2591, 0.0131], ["O", 0.2875, 0.2515, 0.2333], ["Al", 0.0091, 0.9372, 0.8341], ["O", 0.8285, 0.5857, 0.4581], ["O", 0.4436, 0.0957, 0.0169], ["Tm", 0.4046, 0.5574, 0.4837], ["Tm", 0.1204, 0.228, 0.1395], ["Al", 0.3683, 0.1226, 0.16], ["Tm", 0.2419, 0.8987, 0.6338], ["O", 0.6286, 0.1165, 0.5936], ["O", 0.5279, 0.7558, 0.1518], ["O", 0.0024, 0.9107, 0.1508], ["O", 0.2412, 0.6833, 0.0561], ["O", 0.2337, 0.5145, 0.6107], ["O", 0.1159, 0.0121, 0.7361], ["O", 0.7472, 0.5807, 0.1251], ["O", 0.295, 0.9025, 0.9157], ["O", 0.4945, 0.5258, 0.6615], ["O", 0.3767, 0.5768, 0.8668], ["O", 0.1992, 0.8094, 0.2624], ["O", 0.9756, 0.6249, 0.2265], ["O", 0.3893, 0.0272, 0.7301], ["O", 0.6422, 0.9535, 0.285], ["Tm", 0.6381, 0.656, 0.2718], ["O", 0.4133, 0.1539, 0.4873], ["O", 0.7899, 0.2247, 0.7724], ["Tm", 0.5615, 0.11, 0.3597], ["Tm", 0.4339, 0.3884, 0.2577], ["O", 0.9668, 0.3615, 0.8743], ["O", 0.0964, 0.1342, 0.3196], ["Tm", 0.0678, 0.9436, 0.3416], ["O", 0.8484, 0.6554, 0.9318], ["O", 0.0647, 0.5978, 0.4329], ["O", 0.0779, 0.4352, 0.1047], ["O", 0.1355, 0.5301, 0.8551], ["O", 0.9013, 0.1733, 0.5724], ["O", 0.7412, 0.387, 0.9957], ["O", 0.6094, 0.7354, 0.6835], ["Al", 0.8101, 0.352, 0.8561], ["Tm", 0.2448, 0.2174, 0.4241], ["O", 0.1165, 0.7347, 0.6835], ["O", 0.3821, 0.7734, 0.7423], ["Tm", 0.3423, 0.4136, 0.7683], ["O", 0.285, 0.7219, 0.4973], ["Al", 0.8724, 0.8298, 0.6001], ["O", 0.8811, 0.0173, 0.3305], ["Al", 0.7723, 0.9099, 0.3589], ["Al", 0.7496, 0.2142, 0.6173], ["Tm", 0.181, 0.8834, 0.0751], ["Al", 0.493, 0.6494, 0.7719], ["O", 0.9677, 0.8176, 0.4686], ["O", 0.5385, 0.7098, 0.4364], ["O", 0.5093, 0.2146, 0.2052], ["O", 0.867, 0.3976, 0.3462], ["Al", 0.9245, 0.6861, 0.3737], ["O", 0.3618, 0.5749, 0.2614], ["O", 0.1772, 0.2815, 0.6945], ["Tm", 0.8923, 0.7525, 0.0982], ["Tm", 0.2221, 0.7045, 0.8596], ["O", 0.5952, 0.4713, 0.3547]]}, "structure_after_r2scan": {"lattice_angstrom": [[11.106, -0.215, -0.022], [-0.215, 11.024, 0.053], [-0.022, 0.053, 10.861]], "sites_fractional": [["Al", 0.0997, 0.4134, 0.9524], ["O", 0.8917, 0.9081, 0.7351], ["O", 0.222, 0.0737, 0.0805], ["Al", 0.4915, 0.0781, 0.6107], ["Tm", 0.5824, 0.9535, 0.084], ["O", 0.9826, 0.4719, 0.6283], ["O", 0.4804, 0.4337, 0.0893], ["Tm", 0.9165, 0.2025, 0.374], ["O", 0.4109, 0.2791, 0.8588], ["O", 0.7655, 0.8841, 0.0315], ["O", 0.6876, 0.1179, 0.0521], ["O", 0.8098, 0.7681, 0.2852], ["O", 0.7444, 0.8734, 0.5109], ["O", 0.5661, 0.8966, 0.8922], ["Tm", 0.8638, 0.0594, 0.0846], ["Al", 0.1203, 0.4032, 0.5867], ["Tm", 0.73, 0.8143, 0.842], ["O", 0.7393, 0.3664, 0.5653], ["Al", 0.1566, 0.6581, 0.5489], ["Tm", 0.3954, 0.8093, 0.3245], ["O", 0.8426, 0.6907, 0.6657], ["Al", 0.7075, 0.3611, 0.4057], ["Tm", 0.891, 0.4347, 0.1425], ["Tm", 0.0147, 0.1717, 0.7479], ["O", 0.4087, 0.9847, 0.2404], ["O", 0.5927, 0.6436, 0.9093], ["O", 0.0591, 0.3548, 0.4448], ["Tm", 0.1719, 0.6044, 0.226], ["O", 0.0555, 0.7978, 0.9244], ["O", 0.9718, 0.0572, 0.9192], ["O", 0.7609, 0.4954, 0.7921], ["O", 0.7106, 0.2067, 0.3815], ["Al", 0.4276, 0.9042, 0.8295], ["Al", 0.7153, 0.5564, 0.957], ["O", 0.3328, 0.3848, 0.4444], ["Tm", 0.4339, 0.6108, 0.0573], ["O", 0.9286, 0.2404, 0.1552], ["O", 0.4924, 0.9361, 0.5223], ["O", 0.145, 0.2659, 0.9242], ["Tm", 0.2882, 0.1226, 0.8866], ["Al", 0.9427, 0.4718, 0.4634], ["O", 0.2064, 0.0039, 0.4774], ["Al", 0.5936, 0.8204, 0.5445], ["Tm", 0.9588, 0.5971, 0.785], ["Tm", 0.7031, 0.5559, 0.6153], ["Tm", 0.556, 0.2599, 0.0145], ["O", 0.2908, 0.2365, 0.2415], ["Al", 0.0166, 0.9288, 0.8368], ["O", 0.8228, 0.5867, 0.447], ["O", 0.4401, 0.0911, 0.0126], ["Tm", 0.3963, 0.5596, 0.4874], ["Tm", 0.1227, 0.2265, 0.1421], ["Al", 0.3665, 0.1149, 0.1593], ["Tm", 0.2525, 0.9031, 0.6247], ["O", 0.6372, 0.1232, 0.6394], ["O", 0.5216, 0.7482, 0.1718], ["O", 0.0074, 0.9104, 0.1465], ["O", 0.2459, 0.6786, 0.0564], ["O", 0.2286, 0.5255, 0.6035], ["O", 0.133, 0.011, 0.7519], ["O", 0.7472, 0.5794, 0.1207], ["O", 0.2963, 0.8967, 0.9153], ["O", 0.4928, 0.5269, 0.6627], ["O", 0.3764, 0.5765, 0.8658], ["O", 0.2025, 0.8062, 0.2627], ["O", 0.9747, 0.6216, 0.216], ["O", 0.392, 0.0276, 0.7298], ["O", 0.6398, 0.9436, 0.2849], ["Tm", 0.6505, 0.6419, 0.2784], ["O", 0.426, 0.1614, 0.4926], ["O", 0.83, 0.2398, 0.7807], ["Tm", 0.5539, 0.0951, 0.3585], ["Tm", 0.429, 0.3788, 0.2706], ["O", 0.9436, 0.4294, 0.9326], ["O", 0.0906, 0.1409, 0.3203], ["Tm", 0.0726, 0.9482, 0.3395], ["O", 0.8369, 0.6702, 0.922], ["O", 0.0597, 0.6019, 0.4288], ["O", 0.1084, 0.433, 0.1156], ["O", 0.1454, 0.5191, 0.8422], ["O", 0.9077, 0.1651, 0.574], ["O", 0.7191, 0.3873, 0.9937], ["O", 0.6128, 0.7394, 0.684], ["Al", 0.8109, 0.3645, 0.866], ["Tm", 0.2402, 0.2049, 0.4443], ["O", 0.1186, 0.7392, 0.6809], ["O", 0.3875, 0.7735, 0.7409], ["Tm", 0.3322, 0.4176, 0.7615], ["O", 0.2874, 0.7349, 0.4918], ["Al", 0.8774, 0.8293, 0.5943], ["O", 0.8822, 0.0184, 0.314], ["Al", 0.7744, 0.909, 0.3513], ["Al", 0.7664, 0.215, 0.6295], ["Tm", 0.1826, 0.8769, 0.0763], ["Al", 0.4945, 0.6521, 0.7718], ["O", 0.9723, 0.8189, 0.4627], ["O", 0.5452, 0.7066, 0.4394], ["O", 0.5074, 0.2102, 0.2069], ["O", 0.8546, 0.3953, 0.3386], ["Al", 0.9277, 0.6868, 0.3668], ["O", 0.3606, 0.5803, 0.2773], ["O", 0.1784, 0.2792, 0.6637], ["Tm", 0.8922, 0.7558, 0.0915], ["Tm", 0.228, 0.7014, 0.8553], ["O", 0.5938, 0.4607, 0.3655]]}, "run_times": ["r²SCAN and HSE06 on the channel's crystal in our DFT code (4 atoms): 11 s on 16 vCPUs (Intel Xeon).", "melt, quench and vibrations of the glass with PET-MAD, 6 runs (105 atoms): 1,740 to 2,199 s each on 4 vCPUs (AMD EPYC).", "r²SCAN relaxation of the glass in our DFT code, 6 runs (105 atoms): 150 to 764 s each on 16 vCPUs (Intel Xeon).", "levels of the glass in our DFT code, once with HSE06 and twice with dielectric-dependent PBE0, 6 runs (105 atoms): 295 to 700 s each on 16 vCPUs (Intel Xeon).", "melt and quench of the insulator on the channel with PET-MAD, 10 runs (287 atoms): 1,107 to 1,743 s each on 16 vCPUs (AMD EPYC, Intel Xeon).", "r²SCAN relaxation of the stack in our DFT code, 10 runs (377 atoms): 542 to 1,659 s each on 16 vCPUs (Intel Xeon)."]}